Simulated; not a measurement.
{"formula": "Cu2CdSiSe2S2", "space_group": "C2", "property": "quasiparticle band gap", "method": {"name": "G₀W₀ from r²SCAN with the DFT code's correction for the incomplete basis, without phonons or spin–orbit coupling, but for the values that name the coupling", "program": "The DFT code, with the basis correction from", "known_error": "In our tests on 40 compounds of Cu, G₀W₀ from r²SCAN with the basis correction and the self-energy's diagonal alone missed 26 measured band gaps by 0.3 eV on average (by 14% in the median) and by 0.8 at worst, and was too wide in 6 and too narrow in 20. It lay from 0.19 eV below to 0.78 eV above the 14 measured optical gaps, which excitons can lower, and differed from them by 7% in the median. Spin–orbit coupling was included in those tests."}, "notes": ["For the gap with spin–orbit coupling, each band edge is moved as the coupling moves it in r²SCAN."], "values": {"band_gap_eV": 1.9, "gap_type": "direct", "valence_top_at": "Γ", "conduction_bottom_at": "Γ", "least_direct_gap_eV": 1.9, "numerical_error_eV": 0.25, "quasiparticle_weight_at_valence_top": 0.72, "quasiparticle_weight_at_conduction_bottom": 0.79, "gap_between_the_same_states_in_r²SCAN_eV": 1.07, "gap_between_the_same_states_with_bare_exchange_eV": 9.9, "band_gap_with_spin_orbit_eV": 1.89, "least_direct_gap_with_spin_orbit_eV": 1.89}, "structure": {"cell": {"a": 11.878, "b": 5.59, "c": 5.598, "beta": 117.18}, "sites": [["Cu", "4c", 0.2504, 0, 0.2791], ["Cd", "2a", 0, 0.4972, 0], ["Si", "2b", 0, 0.018, 0.5], ["Se", "4c", 0.1342, 0.7866, 0.8546], ["S", "4c", 0.1269, 0.2277, 0.4059]], "relaxed_in": "r²SCAN", "starting_structure": "a calculated one from the Open Quantum Materials Database"}, "ground_state": {"method": "r²SCAN", "program": "dft", "energy_above_hull_meV_per_atom": 12, "band_gap_eV": 1.07, "magnetic_order": "none"}, "notes_on_the_results": {"notes": ["On 72 k-points, with the screening and the empty bands cut off at 100 eV, G₀W₀'s gap is an unconverged 1.46 eV between the final edge states. Extrapolating the mesh, from 32 and 72 points, changes that by +0.02 eV. The DFT code's own correction for the incomplete basis, taken from two further runs on that finer mesh, one without it and one with it and with the program's own choice of bands and screening cutoff, changes it by +0.42 eV. The numerical error is about ±0.25 eV, mostly from the basis. The basis's share of that error isn't measured for this crystal, but is taken as 40% of the correction, and at least 0.25 eV.", "The compact d levels of Cu converge very slowly with the basis in GW, so where they form a band edge, the gap rests on the DFT code's correction for that basis, and may be off by a few tenths of an eV.", "Spin–orbit coupling changes r²SCAN's gap by under 0.02 eV.", "As is usual, this G₀W₀ takes only the self-energy's diagonal, and linearises the quasiparticle equation. The weights Z are from the runs without the basis correction.", "The DFT code gives the quasiparticle levels and their correction for the basis, and our own scripts extrapolate them in k-points and interpolate them onto a denser mesh of k-points."]}, "run_times": {"this_property": ["G₀W₀@r²SCAN quasiparticle energies with their ground state (8 atoms, 32 k-points, 428 bands, 100 eV screening cutoff): 46 s on 4 vCPUs (AMD EPYC).", "G₀W₀@r²SCAN quasiparticle energies with their ground state (8 atoms, 72 k-points, 428 bands, 100 eV screening cutoff): 42 s on 16 vCPUs (AMD EPYC).", "r²SCAN single point with band energies (8 atoms, 60 k-points, bands at 28 k-points): 12 s on 4 vCPUs (AMD EPYC).", "G₀W₀@r²SCAN quasiparticle energies without the basis correction, with their ground state (8 atoms, 72 k-points, 428 bands, 100 eV screening cutoff): 5.5 min on 4 vCPUs (Intel Xeon).", "G₀W₀@r²SCAN quasiparticle energies with the basis correction, with their ground state (8 atoms, 72 k-points, 280 bands, 100 eV screening cutoff): 4.7 min on 4 vCPUs (Intel Xeon).", "r²SCAN+SOC single point with band energies (8 atoms, 60 k-points, with a search for the band edges over many further k-points): 17 s on 16 vCPUs (AMD EPYC).", "Together these used 60 vCPU-minutes."]}}